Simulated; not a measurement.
{"formula": "InAl4S7", "space_group": "Pmn2_1", "property": "Bader charges", "method": {"name": "r²SCAN, with Bader's analysis of the density", "program": "our DFT code", "known_error": "In our tests on over 100 crystals, our DFT code's and VASP's mean charges of an element differed by 0.01 e in the median, and by about 0.3 e at most, in perchlorates, where our DFT code's match a calculation with all the electrons."}, "notes": ["Sites are numbered by element in the order of the structure's list, and are given only where an element's atoms differ by 0.05 e or more.", "A Bader charge is not an oxidation state: in a salt it's usually smaller, and in an alloy it also counts how the atoms share the space.", "Our own script averages the atoms' charges, and gives any maximum of the density on a bond between two like atoms of a non-metal or metalloid to those atoms.", "The remaining notes are on the crystal's structure and ground state.", "r²SCAN can choose the wrong magnetic order, or give one to a crystal that really has none."], "caution": "The crystal's structure or ground state is in some doubt; see the notes after the results.", "structure": {"cell": {"a": 15.118, "b": 6.391, "c": 6.035}, "sites": [["In", "2a", 0, 0.0629, 0], ["Al", "4b", 0.1238, 0.3432, 0.4881], ["Al", "4b", 0.2446, 0.8214, 0.496], ["S", "2a", 0, 0.16, 0.5776], ["S", "4b", 0.1233, 0.6673, 0.6066], ["S", "4b", 0.126, 0.3202, 0.1105], ["S", "4b", 0.2448, 0.1621, 0.6153]], "relaxed_in": "r²SCAN", "starting_structure": "a calculated one from the Alexandria database"}, "values": {"mean_charges_e": {"In": 1.04, "Al": 2.35, "S": -1.49}, "charges_of_unlike_sites_e": {"S1": -1.41, "S2": -1.52, "S3": -1.38, "S4": -1.6}, "mean_basin_volumes_Å3": {"In": 29.6, "Al": 5.2, "S": 33.9}}, "ground_state": {"method": "r²SCAN", "program": "our DFT code", "energy_above_hull_meV_per_atom": 69, "magnetic_order": "antiferromagnetic"}, "notes_on_the_results": {"notes": ["The remaining notes are on the crystal's structure and ground state.", "Where a spin is spread over several atoms, as here, the gap in r²SCAN was typically about half of HSE06's in our tests."]}, "run_times": {"this_property": ["Our DFT code, r²SCAN single point with Bader charges (48 atoms, 40 k-points, spin-polarised): 1.8 min on 16 vCPUs (AMD EPYC)."]}}